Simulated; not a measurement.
{"formula": "BiIn3S4", "space_group": "Cc", "property": "Seebeck coefficient against doping and temperature", "of": {"carriers": "holes"}, "method": {"name": "Boltzmann equation at a constant relaxation time, on r²SCAN's bands with spin–orbit coupling and without rVV10", "program": "The DFT code and BoltzTraP2 26.3.1", "known_error": "In our tests on 18 doped crystals with gaps under 1 eV in r²SCAN, it missed 76 measured coefficients by 24 μV/K in the median, and nine in ten by under 100."}, "notes": ["BoltzTraP2 interpolated the bands from 203 k-points that symmetry leaves distinct, and misses further points near the edges by about 2 meV.", "Each mass is that of one parabolic band with as many holes and the same conductivity or Seebeck coefficient. Those are of the holes alone, and count the undoped crystal's own among them.", "The values without an axis are for grains of all orientations side by side. In so low a symmetry the axes are the conductivity's principal ones, which are found anew at each doping and temperature.", "While one sign of carrier conducts, the coefficient depends on how the relaxation time changes with energy, and not on its length. The second set of values has scattering in proportion to the density of states, which in doped crystals missed measurements by more, nearly always falling short, and sometimes had the wrong sign.", "The highest power factor is sought among the dopings of 10¹⁷ to 10²¹ per cm³ that give the coefficient the carriers' own sign, and leave the Fermi level within 0.5 eV of the gap.", "Doping only moves the Fermi level in the static crystal's bands, which is crude at 10²¹ per cm³. Phonon drag and polarons are left out, and whether the crystal can be so doped or so heated isn't calculated.", "The remaining notes are on the crystal's structure and ground state.", "With spin–orbit coupling a gap in r²SCAN+rVV10 is usually too narrow, so it needn't be nearer the real one than the gap without."], "caution": "Some of these results are doubtful; see the notes after them.", "values": {"net_doping_per_cm3": [1e+18, 1e+19, 1e+20, 1e+21], "seebeck_coefficient_microvolt_per_K": {"300 K": [562, 367, 195, 65], "600 K": [660, 475, 280, 98], "900 K": [-275, 437, 319, 125]}, "seebeck_coefficient_with_scattering_by_density_of_states_microvolt_per_K": {"300 K": [450, 255, 89, 8], "600 K": [408, 380, 191, 38], "900 K": [-477, -172, 237, 74]}, "seebeck_coefficient_by_axis_microvolt_per_K": {"best conducting": {"300 K": [558, 363, 194, 67], "600 K": [663, 475, 281, 96], "900 K": [-305, 447, 317, 120]}, "second": {"300 K": [573, 377, 199, 70], "600 K": [660, 477, 283, 102], "900 K": [-214, 425, 322, 130]}, "third": {"300 K": [558, 364, 194, 55], "600 K": [655, 470, 276, 94], "900 K": [-289, 432, 319, 129]}}, "conductivity_over_relaxation_time_1e18_per_ohm_m_s": {"300 K": [0.017, 0.16, 1.4, 8.9], "600 K": [0.0098, 0.097, 0.92, 6.5], "900 K": [0.041, 0.071, 0.64, 4.9]}, "conductivity_over_relaxation_time_by_axis_1e18_per_ohm_m_s": {"best conducting": {"300 K": [0.024, 0.23, 2.0, 13], "600 K": [0.014, 0.14, 1.3, 9.3], "900 K": [0.057, 0.098, 0.9, 6.8]}, "second": {"300 K": [0.014, 0.13, 1.2, 7.4], "600 K": [0.0085, 0.083, 0.8, 5.7], "900 K": [0.035, 0.063, 0.56, 4.3]}, "third": {"300 K": [0.012, 0.12, 1.1, 6.3], "600 K": [0.0071, 0.07, 0.67, 4.5], "900 K": [0.031, 0.051, 0.46, 3.5]}}, "undoped_seebeck_coefficient_microvolt_per_K": {"600 K": -552, "900 K": -408}, "undoped_seebeck_coefficient_with_scattering_by_density_of_states_microvolt_per_K": {"600 K": -665, "900 K": -438}, "undoped_seebeck_coefficient_by_axis_microvolt_per_K": {"best conducting": {"600 K": -579, "900 K": -420}, "second": {"600 K": -495, "900 K": -380}, "third": {"600 K": -562, "900 K": -413}}, "undoped_conductivity_over_relaxation_time_1e18_per_ohm_m_s": {"600 K": 0.0027, "900 K": 0.063}, "undoped_conductivity_over_relaxation_time_by_axis_1e18_per_ohm_m_s": {"best conducting": {"600 K": 0.0039, "900 K": 0.089}, "second": {"600 K": 0.0022, "900 K": 0.051}, "third": {"600 K": 0.0021, "900 K": 0.048}}, "undoped_carriers_of_each_sign_per_cm3": {"600 K": 2.9e+16, "900 K": 7.8e+17}, "fermi_level_below_the_valence_band_top_eV": {"300 K": [-0.1, -0.04, 0.03, 0.14], "600 K": [-0.28, -0.16, -0.04, 0.11], "900 K": [-0.46, -0.31, -0.13, 0.07]}, "conductivity_mass_in_electron_masses": {"300 K": [1.7, 1.7, 2.0, 3.2], "600 K": [2.9, 2.9, 3.1, 4.3], "900 K": [4.3, 4.3, 4.4, 5.8]}, "seebeck_mass_in_electron_masses": {"300 K": [1.7, 1.7, 2.0, 2.2], "600 K": [2.0, 2.0, 2.0, 1.7], "900 K": [1.9, 1.9, 1.8, 1.6]}, "highest_power_factor_over_relaxation_time_1e10_W_per_m_K2_s": {"300 K": 6.1, "600 K": 9.3, "900 K": 9.5}, "doping_at_that_power_factor_per_cm3": {"300 K": 3e+20, "600 K": 3e+20, "900 K": 4e+20}, "seebeck_coefficient_at_that_power_factor_microvolt_per_K": {"300 K": 136, "600 K": 185, "900 K": 193}, "gap_of_these_bands_eV": 0.78}, "structure": {"cell": {"a": 13.401, "b": 7.148, "c": 8.696, "beta": 102.54}, "sites": [["Bi", "4a", 0, 0.0901, 0], ["In", "4a", 0.0297, 0.3911, 0.7802], ["In", "4a", 0.278, 0.0822, 0.6333], ["In", "4a", 0.3022, 0.3843, 0.287], ["S", "4a", 0.1734, 0.3974, 0.6315], ["S", "4a", 0.1995, 0.0974, 0.3321], ["S", "4a", 0.3701, 0.2204, 0.0705], ["S", "4a", 0.453, 0.2276, 0.7365]], "relaxed_in": "r²SCAN+rVV10", "starting_structure": "a calculated one from the Alexandria database"}, "ground_state": {"method": "r²SCAN+rVV10", "program": "dft", "energy_above_hull_meV_per_atom": 118, "magnetic_order": "none"}, "notes_on_the_results": {"notes": ["The undoped crystal's own electrons and holes change the coefficient by 10 μV/K or more up to 10¹⁸ per cm³ at 600 K and up to 10¹⁹ at 900 K, and the second set's often at heavier doping and lower temperature too. Those values, of which some even have their sign reversed, hang on the gap, and on giving electrons and holes the same relaxation time. r²SCAN usually makes a gap too narrow. HSE06 gives these bands a gap of 1.05 eV.", "The bands have a gap of 0.78 eV, against a gap of 0.91 eV without spin–orbit coupling.", "Within 0.3 eV of their top, the valence bands have maxima at a point near k = (0, 0.07, 0) (2 valleys, in one spin–orbit branch), at the zone-boundary point k = (0.5, 0.5, 0) (2 valleys, in one spin–orbit branch, 0.14 eV lower), at a point near k = (0.02, 0.18, −0.04) (2 valleys, in one spin–orbit branch, 0.28 eV lower) and at a point near k = (0.42, 0.48, −0.37) (2 valleys, in one spin–orbit branch, 0.30 eV lower). Here k is in the reciprocal axes of the conventional cell. Valleys with a barrier of under 15 meV between them count as one. Where the coupling parts the spins, a valley that is named for a point may lie beside it.", "The undoped values hang on the gap, and the coefficient above all on the assumption that electrons and holes have the same relaxation time. At 600 K they hold only for a perfect crystal, since a real one's defects can outnumber so few carriers. At 300 K the gap is too wide for the sums to give them.", "The remaining notes are on the crystal's structure and ground state.", "Spin–orbit coupling narrows the gap in r²SCAN+rVV10 little, if at all. In our tests on such compounds of Pb, Bi or Po, that gap was typically 20 to 30% narrower than HSE06's, which may itself be too wide."]}, "run_times": {"this_property": ["r²SCAN single point, 2 runs (16 atoms): 21 s (30 k-points) and 37 s (120 k-points) on 4 vCPUs (Intel Xeon).", "r²SCAN single point with band energies, 2 runs (16 atoms, 72 k-points): 43 s (bands at 105 k-points) and 47 s (bands at 22 k-points) on 4 vCPUs.", "r²SCAN+SOC single point with band energies, 4 runs (16 atoms, 48 k-points): from 40 s (bands at 14 k-points) to 2.3 min (bands at 126 k-points) on 16 vCPUs (AMD EPYC), summing to 5.2 min.", "BoltzTraP2, band interpolation and Boltzmann transport (16 atoms, 16 bands, 203 irreducible k-points): 11 s on 4 vCPUs (AMD EPYC).", "BoltzTraP2, band interpolation and search for valleys (16 atoms, 16 bands, 203 irreducible k-points): 6 s on 4 vCPUs (AMD EPYC).", "Together these used 94 vCPU-minutes."]}}